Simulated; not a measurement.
{"formula": "LaAl3", "space_group": "P6_3/mmc", "property": "relaxed structure and ground state", "method": {"name": "vdW-DF3-opt2", "program": "VASP 6.6.1", "in_general": "The crystal is relaxed with density functional theory in VASP, a plane-wave PAW code, using vdW-DF3-opt2, a nonlocal van der Waals functional, with spin. DFT starts from a learned potential's guess (PET-MAD or PET-OMat) where that lies near the starting structure, and from the starting structure too where the guess goes far. A few collinear magnetic orders are tried wherever a moment survives, and the relaxation keeps the starting symmetry unless such an order lowers it. All this is at 0 K, for perfectly ordered crystals, without zero-point energy, spin–orbit coupling or a Hubbard U. VASP gives the energies, forces and stresses, and our own optimiser moves the atoms and the cell, with the stress corrected for the finite cutoff."}, "values": {"volume_Å3_per_atom": 22.05, "density_g_per_cm3": 4.14, "formation_energy_eV_per_atom": -0.465, "band_gap_eV": 0.0, "magnetic_order": "none"}, "structure": {"cell": {"a": 6.659, "c": 4.593}, "sites": [["La", "2c", "1/3", "2/3", 0.25], ["Al", "6h", 0.8611, 0.7222, 0.25]], "relaxed_in": "vdW-DF3-opt2", "starting_structure": "a calculated one from the Materials Project", "before_relaxation": {"space_group": "P6_3/mmc", "cell": {"a": 6.695, "c": 4.622}, "sites": [["La", "2c", "1/3", "2/3", 0.25], ["Al", "6h", 0.8645, 0.729, 0.25]]}}, "notes_on_the_results": {"notes": ["Relaxed LaAl₃: space group P6_3/mmc, 8 atoms in the primitive cell, 22.05 Å³ per atom, 4.14 g/cm³", "Neighbours: La has 12 Al (6 at 3.21 and 6 at 3.35 Å) [distorted anticuboctahedron]. Al has 6 Al (2 at 2.78 and 4 at 2.80 Å) and 4 La (2 at 3.21 and 2 at 3.35 Å).", "Formation energy: −0.465 eV per atom, from double hcp La (space group P6_3/mmc) and fcc Al (space group Fm-3m).", "Magnetism: no moments survive from a start with parallel spins.", "Band gap (vdW-DF3-opt2): none, so it is a metal. The density of states at the Fermi level, averaged over about 0.1 eV, is 0.38 per eV per atom."]}, "run_times": {"this_calculation": ["VASP, vdW-DF3-opt2 single point, 2 runs (8 atoms): 28 s (36 k-points, spin-polarised, light settings) and 35 s (324 k-points) on 16 vCPUs.", "The learned potential PET-OMat, finite-difference Hessian to precondition DFT's relaxation, 2 runs (8 atoms): 9 s each on 4 vCPUs (AMD EPYC).", "VASP, vdW-DF3-opt2 relaxation, 2 runs (8 atoms): 2.1 min (175 k-points, 5 steps) and 2.6 min (324 k-points, 4 steps) on 16 vCPUs (AMD EPYC).", "VASP, vdW-DF3-opt2 single point with band energies (8 atoms, 324 k-points, bands at 78 k-points): 67 s on 16 vCPUs (AMD EPYC).", "Together these used 1.9 vCPU-hours."]}}